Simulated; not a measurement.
{"material": "amorphous Sb₅₃Te₄₇", "nominal_atomic_percent": {"Sb": 53.0, "Te": 47.0}, "how_its_cells_were_made": "A learned potential (a NEP) cooled 6 melts of about 100 atoms (starting temperature 1200 K) at 2.1 to 6.3 K/ps, under 0.3 GPa, and another, PET-MAD, annealed them. VASP, in r²SCAN+rVV10 without spin, then relaxed each glass's atoms and volume at 0 K. The melts were cooled under a load, which was chosen to bring six trial glasses near their measured densities. So fast a quench leaves more disorder than a real glass has, and the composition may really crystallise or unmix.", "remarks": ["Some of these results are doubtful; see the notes after them."], "cell": "Number 4 of 5. One cell's values scatter about the glass's.", "atoms_in_the_cell": {"Sb": 54, "Te": 48}, "structure": {"method": "A learned potential's quench, last relaxed in r²SCAN+rVV10 by our DFT code.", "cubic_cell_side_angstrom": 15.3, "positions_angstrom": {"Sb": [[10.8, 12.71, 8.19], [2.82, 8.71, 11.05], [3.81, 13.07, 9.61], [9.01, 13.58, 2.29], [7.8, 3.17, 6.2], [6.51, 3.8, 14.43], [10.72, 0.11, 11.1], [0.2, 8.51, 1.4], [14.36, 6.41, 15.04], [13.62, 12.46, 3.8], [10.3, 5.31, 15.23], [1.95, 11.01, 12.62], [3.66, 4.78, 6.69], [0.54, 11.23, 6.85], [4.36, 9.65, 7.12], [0.45, 1.06, 15.12], [10.63, 7.26, 1.99], [10.0, 12.07, 5.51], [11.12, 9.31, 9.61], [7.74, 7.76, 0.83], [10.26, 0.19, 7.67], [5.6, 7.33, 4.16], [5.49, 5.92, 0.92], [10.71, 11.47, 12.97], [1.54, 14.05, 13.68], [15.19, 14.34, 2.17], [10.58, 1.46, 0.25], [8.82, 13.43, 11.93], [4.74, 7.8, 13.04], [12.93, 7.32, 10.91], [12.82, 10.75, 1.64], [5.53, 13.36, 15.1], [12.43, 0.41, 5.76], [11.1, 7.18, 6.04], [2.88, 6.0, 14.24], [11.76, 9.84, 4.94], [0.33, 4.18, 9.57], [5.26, 2.39, 7.35], [2.46, 2.63, 3.38], [1.44, 0.33, 6.98], [3.09, 0.94, 1.09], [3.87, 3.47, 13.31], [8.26, 12.08, 9.42], [5.1, 3.96, 10.75], [11.19, 4.55, 8.63], [2.19, 6.76, 2.63], [14.54, 10.21, 13.22], [5.55, 9.65, 0.43], [13.04, 2.91, 12.4], [14.28, 4.26, 3.64], [6.46, 1.94, 1.36], [0.42, 15.05, 11.18], [7.79, 9.09, 3.52], [6.26, 13.7, 6.02]], "Te": [[0.89, 3.15, 6.95], [8.64, 3.24, 8.86], [2.62, 13.67, 2.22], [5.04, 10.09, 9.9], [9.34, 2.3, 12.33], [0.88, 4.15, 1.37], [13.22, 6.88, 3.1], [3.47, 12.67, 6.8], [0.75, 6.18, 4.97], [0.63, 10.86, 4.03], [9.3, 9.31, 11.81], [6.73, 14.44, 8.76], [0.56, 6.59, 12.56], [8.99, 3.09, 2.03], [10.85, 5.49, 11.33], [2.74, 0.65, 9.71], [8.03, 14.78, 15.11], [6.75, 1.36, 12.09], [1.75, 8.78, 7.64], [1.02, 12.31, 10.01], [6.53, 11.22, 13.59], [12.7, 0.12, 13.14], [4.57, 0.97, 5.02], [11.56, 15.01, 2.29], [11.94, 7.68, 14.25], [3.05, 5.63, 9.34], [5.77, 6.96, 6.99], [14.19, 6.41, 8.49], [13.01, 2.45, 9.52], [5.38, 4.03, 3.06], [9.3, 7.61, 8.16], [3.49, 9.13, 3.84], [7.54, 10.96, 6.25], [8.58, 0.46, 5.38], [12.54, 3.55, 0.45], [0.62, 2.59, 12.6], [6.56, 6.24, 11.51], [6.31, 11.46, 2.57], [10.03, 11.09, 1.46], [2.36, 9.71, 15.25], [12.98, 11.55, 11.2], [14.22, 14.53, 7.74], [12.02, 3.19, 5.78], [13.34, 9.77, 7.25], [4.23, 14.69, 12.9], [0.07, 1.06, 4.16], [13.99, 12.39, 14.96], [9.13, 6.2, 4.26]]}}, "density": {"method": "The volume that VASP's r²SCAN+rVV10 gave after the learned potential's quench.", "known_error": "It was about 4% under the measured density in 32 chalcogenide glasses and films.", "g_per_cm3": 5.89}, "thermal_conductivity": {"method": "Calculated by the harmonic theory of Allen and Feldman, in r²SCAN+rVV10 without spin, by our plane-wave PAW DFT code. That relaxed the cell's atoms again at its volume, to 0.003 eV/Å, and found its force constants by perturbation theory, at 300 eV and Γ. They were interpolated to 4×4×4 wavevectors, with the long-ranged forces of the Born charges. A mode's diffusivity sums its couplings to the others by the heat flux, and we gave that sum's delta function a Gaussian's standard deviation of 0.26 meV, which is four spacings of the lower half of the modes. The modes have Bose–Einstein statistics, and the structure is frozen at every temperature. Anharmonicity, the long free paths of sound waves, any electrons' heat and a film's interfaces are left out.", "known_error": "It usually reads low, and it failed its check on changes. For about 35 chalcogenide glasses and films at room temperature, it gave a median of about 0.75 of the measured value, and 0.6 to 1.15 for eight in ten. Most bulk selenides read about 0.7, as did Ge₂Sb₂Te₅, the best-measured film, while one laboratory's films and two Te-rich glasses mostly read high. It followed the changes among bulk Ge–Ga–Se glasses, but among like tellurides it did worse than assuming none. Other temperatures are unchecked, and many such glasses soften or crystallise below 600 K.", "cautions": ["Some of these results are doubtful; see the notes after them."], "at_300_k_w_per_m_k": 0.167, "along_x_y_and_z_at_300_k_w_per_m_k": [0.178, 0.164, 0.159], "by_temperature_w_per_m_k": {"100 K": 0.156, "150 K": 0.162, "200 K": 0.165, "250 K": 0.166, "300 K": 0.167, "400 K": 0.168, "500 K": 0.168, "600 K": 0.168}, "notes_on_the_results": {"cautions": ["In this cell, some interpolated modes away from Γ are imaginary, and are left out."]}}, "dielectric_response": {"method": "Perturbation theory in r²SCAN+rVV10 by our DFT code, on one shifted k-point, with the ions' part from the harmonic modes at Γ. One soft mode can dominate that part in a cell.", "known_error": "These weren't checked against measurements, and defect levels in a quenched cell's gap can inflate them. In 99 chalcogenide cells the electronic constant was a median 6% above that of a method in VASP, and the static one 9%. In this cell, the program warned that the k-points may be too few for this response.", "electronic_dielectric_constant": 23.6, "static_dielectric_constant": 57.3, "mean_born_charges_e": {"Sb": 2.16, "Te": -2.44}}, "notes_on_the_results": {"remarks": ["5 of the 6 melts showed Bragg peaks at first, and ended amorphous only when cooled again, faster.", "1 of the 6 melts ended with crystallites or stacked layers, and is left out."]}, "run_times": ["r²SCAN+rVV10 relaxation, perturbation theory with a field and Allen–Feldman sums in our DFT code (102 atoms): 3,647 s on 16 vCPUs (AMD EPYC)."]}